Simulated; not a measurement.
{"material": "A free film of monoclinic (P2₁/c) ZrO2 with (011) faces, 8 layers of cations thick, at -1.5% biaxial strain, bare", "series": ["A free film of monoclinic (P2₁/c) ZrO2 with (011) faces, 8 layers of cations thick, bare. What changes is the strain.", "A free film of a compound in the phase monoclinic (P2₁/c) with (011) faces, 8 layers of cations thick, at -1.5% biaxial strain, bare. What changes is the compound.", "A free film of ZrO2 with faces that come from the fluorite cube's {110}, 8 layers of cations thick, at -1.5% biaxial strain, bare. What changes is the phase and its face."], "method": "Plane-wave PAW DFT in VASP 6.6.1, with static nuclei and a 600 eV cutoff, on a neutral periodic film of Zr16O32 with 14 Å of vacuum and a dipole correction. It was cut from the crystal's r²SCAN+rVV10 structure (indexed on a cell of 5.130, 5.234 and 5.291 Å at 90.0°, 99.1° and 90.0°), with a face of 5.053 × 7.331 Å at 83.5°. Energies are on a 3×1 k-mesh that is shifted off Γ. Levels are on a 2×2 one with Γ, which can miss a band's edge, and so are HSE06's energies, as differences from r²SCAN+rVV10's. One-shot HSE06 is HSE06's energy and levels on r²SCAN+rVV10's orbitals, without self-consistency. There is no vibrational energy, substrate or electrode. The learned potential PET-MAD, with an electrostatic term of ours, relaxed 237 arrangements of a face on 1 cut between the layers of cations, with the inside held, and then 10 whole films. It also relaxed 7 starts made from the forms that like films take at another thickness or strain, in a smaller cell or in a like compound. With steps from PET-MAD, r²SCAN+rVV10 relaxed 1 structure. No larger cell was searched, and no other phase unless this film or a like one fell into it. Every atom was free, with no symmetry. The other functionals' values are single points on that structure and on its crystal's. By our own marks, a film keeps its phase if at most a twentieth of its middle layers' bonds break, as few are new, and as vectors they lie within 0.42 Å of the crystal's on average. A bond that moves by over 1.2 Å counts as broken.", "known_errors": ["r²SCAN+rVV10's bare surface energies, as means over Wulff shapes, against 17 measured on oxides, nearly all by calorimetry on powders: 28% off on average (our mark is 25%), and 7 are too large in size; the changes between them are 79% off (mark 50%), and 37 of 49 go the right way. This missed our marks. The measurements disagree too: monoclinic ZrO2 has 3.45 J/m² by its heat of solution (Radha et al., 2009), and 1.93 by that of adsorbing water (Drazin and Castro, 2015).", "r²SCAN+rVV10's shifts of the outer atoms, against 18 from diffraction on TiO2, Al2O3, MgO and ZnO: 64% off on average (our mark is 40%), and 12 are too large in size; 16 of 18 have the right sign. This missed our marks.", "The crystals' ionisation energies in HSE06, one-shot or self-consistent, against 9 from photoemission on oxides and GaN: 7% off on average (our mark is 10%), and 3 are too large in size; the changes between them are 71% off (mark 50%), and 24 of 27 go the right way. This missed our marks.", "A search with twice the effort, from another seed, found a lower form, by over 0.02 J/m², in 0 of 40 bare films that keep their phase. The largest gain was 0.00 J/m², or 0% of their mean surface energy.", "The records give the forms so found, but a film with no such start may have missed as much.", "In PBEsol, Quantum ESPRESSO's energies for each area differ from VASP's by 1.1% on average, in 82 of our bare films.", "On average over the 319 of our bare ZrO2 films that had both, one-shot HSE06 differs from self-consistent HSE06 by 0.2% in the energy for each area, +0.05 eV (+0.6%) in the ionisation energy and +0.12 eV (+2.4%) in the gap."], "thickness_at_the_crystal's_density_nm": 1.49, "r²SCAN+rVV10_phase": "Of the 78 bonds that its middle has as cut, it has broken 0, and it has made 0 new. As vectors they lie 0.08 Å from the crystal's. The coordination there is 6.7. So it keeps its phase.", "energies": {"about": "The film's energy over that of its crystal under the same strain, for the area of its two faces, so it's their mean.", "surface_energy_J_per_m2": {"r²SCAN+rVV10": 1.817, "r²SCAN": 1.591, "PBEsol": 1.508, "LDA": 1.764, "one-shot HSE06": 1.502, "HSE06": 1.502, "spread_as_percent_of_the_main_value": 17}, "the_compound's_usual_phase": "monoclinic (P2₁/c)", "the_film's_energy_over_that_phase's_crystal_meV_per_cation": {"r²SCAN+rVV10": 537.0, "r²SCAN": 479.2, "PBEsol": 444.8, "LDA": 503.4, "one-shot HSE06": 450.0, "HSE06": 450.3}, "its_own_crystal's_part_of_that_meV_per_cation": {"r²SCAN+rVV10": 15.1, "r²SCAN": 22.3, "PBEsol": 11.7, "LDA": -3.1, "one-shot HSE06": 18.7, "HSE06": 19.0}}, "r²SCAN+rVV10_stress": {"about": "The film's stress beyond its crystal's, as the mean of its two faces. It's positive where a face would shrink, and x is along the cell's first axis.", "surface_stress_N_per_m": {"xx": 0.28, "yy": 5.37, "xy": 0.96}, "the_crystal's_own_GPa": {"xx": -4.39, "yy": -4.99, "xy": 0.79}}, "levels_eV": {"the_top's_vacuum_over_the_bottom's": {"r²SCAN+rVV10": 0.0, "r²SCAN": 0.0, "PBEsol": 0.0, "LDA": 0.0, "HSE06": 0.0}, "about_the_edges": "Against the vacuum beside each face. The film's own edges are its last filled and first empty levels, wherever in the film they lie. The crystal's edges are those of the bulk, placed by the mean potential at the middle layers' cations, so they leave out surface states and confinement.", "the_film's_own_edges": {"r²SCAN+rVV10": {"top": {"ionisation_energy": 7.07, "electron_affinity": 2.85}, "bottom": {"ionisation_energy": 7.07, "electron_affinity": 2.85}, "gap": 4.21}, "one-shot HSE06": {"top": {"ionisation_energy": 7.83, "electron_affinity": 2.42}, "bottom": {"ionisation_energy": 7.83, "electron_affinity": 2.42}, "gap": 5.41}, "HSE06": {"top": {"ionisation_energy": 7.79, "electron_affinity": 2.47}, "bottom": {"ionisation_energy": 7.79, "electron_affinity": 2.47}, "gap": 5.32}}, "the_crystal's_edges": {"r²SCAN+rVV10": {"top": {"ionisation_energy": 7.27, "electron_affinity": 2.99}, "bottom": {"ionisation_energy": 7.27, "electron_affinity": 2.99}, "gap": 4.28}, "one-shot HSE06": {"top": {"ionisation_energy": 8.01, "electron_affinity": 2.56}, "bottom": {"ionisation_energy": 8.01, "electron_affinity": 2.56}, "gap": 5.45}, "HSE06": {"top": {"ionisation_energy": 7.97, "electron_affinity": 2.61}, "bottom": {"ionisation_energy": 7.97, "electron_affinity": 2.61}, "gap": 5.36}}}, "r²SCAN+rVV10_structure": {"about": "Coordinations are Hoppe's effective ones, with their weighted bond lengths. An anion's charge is Bader's, with its hydrogens'. A face's anions are those down to 1.2 Å under its outer layer of cations.", "space_group_within_0.05_A": "P-1", "its_cut_leaves_two_like_faces": true, "the_crystal": {"coordination": 6.7, "bond_A": 2.135, "bader_charge_e": 2.67, "anions": ["4 O on 3 cations at 2.09 Å, -1.31 e", "4 O on 4 cations at 2.19 Å, -1.36 e"]}, "layers_of_cations_from_the_top": {"coordination": [5.1, 6.1, 6.7, 6.7, 6.7, 6.7, 6.1, 5.1], "bond_A": [2.075, 2.121, 2.14, 2.137, 2.137, 2.14, 2.12, 2.075], "bader_charge_e": [2.59, 2.64, 2.67, 2.67, 2.67, 2.67, 2.64, 2.59]}, "spacings_between_them_A": [1.447, 2.169, 1.593, 2.145, 1.593, 2.169, 1.447], "their_changes_from_the_crystal's_percent": [-8.8, 1.0, 0.4, -0.1, 0.4, 1.0, -8.8], "each_face's_anions_and_any_foreign_ones_inside": {"top": ["2 O on 2 cations at 2.00 Å, -1.25 e", "3 O on 3 cations at 2.13 Å, -1.33 e"], "bottom": ["2 O on 2 cations at 2.00 Å, -1.25 e", "3 O on 3 cations at 2.13 Å, -1.33 e"]}, "cell_A": [[5.053, 0.0, 0.0], [0.827, 7.284, 0.0], [0.0, 0.0, 28.3]], "fractional_positions": {"O": "0.7966 0.1938 0.7525; 0.2885 0.5373 0.7383; 0.7921 0.7068 0.7307; 0.2724 0.9297 0.7088; 0.4908 0.2241 0.6822; 0.9614 0.4126 0.6676; 0.8603 0.9364 0.6607; 0.4932 0.5883 0.6554; 0.3564 0.0232 0.6062; 0.9946 0.6703 0.6038; 0.8934 0.1874 0.5972; 0.3768 0.3841 0.5717; 0.5511 0.7030 0.5607; 0.0377 0.9044 0.5334; 0.9289 0.4209 0.5298; 0.5728 0.0611 0.5233; 0.4277 0.5205 0.4768; 0.0716 0.1605 0.4703; 0.9627 0.6771 0.4667; 0.4494 0.8786 0.4394; 0.6236 0.1974 0.4284; 0.1071 0.3942 0.4029; 0.0059 0.9113 0.3963; 0.6439 0.5583 0.3938; 0.5074 0.9936 0.3446; 0.1403 0.6452 0.3393; 0.0391 0.1691 0.3324; 0.5098 0.3576 0.3178; 0.7280 0.6521 0.2912; 0.2085 0.8750 0.2693; 0.7119 0.0444 0.2617; 0.2038 0.3879 0.2475", "Zr": "0.6510 0.9817 0.7222; 0.6459 0.4417 0.7218; 0.1248 0.6770 0.6816; 0.1458 0.1451 0.6601; 0.7157 0.4658 0.6011; 0.7349 0.9190 0.5874; 0.1983 0.1690 0.5419; 0.2051 0.6265 0.5340; 0.7954 0.9549 0.4661; 0.8021 0.4124 0.4582; 0.2655 0.6626 0.4127; 0.2847 0.1158 0.3989; 0.8547 0.4367 0.3400; 0.8757 0.9047 0.3184; 0.3547 0.1402 0.2782; 0.3495 0.6000 0.2779"}}, "run_times": ["a crystal's r²SCAN+rVV10 relaxation in VASP, with steps from PET-MAD, 2 runs (12 atoms): 274 to 518 s each on 16 vCPUs (AMD EPYC).", "a search of the faces with the learned potential PET-MAD, 2 runs (48 atoms): 153 to 223 s each on 16 vCPUs (AMD EPYC).", "a film's r²SCAN+rVV10 relaxation in VASP, with steps from PET-MAD (48 atoms): 782 s on 16 vCPUs (AMD EPYC).", "relaxations with the learned potential PET-MAD, 2 runs (48 atoms): 26 to 35 s each on 8 vCPUs (AMD EPYC, Intel Xeon).", "a film's single points in VASP, in r²SCAN+rVV10, r²SCAN, PBEsol and the LDA, with Bader's charges by critic2 (48 atoms): 1,325 s on 16 vCPUs (AMD EPYC).", "a film's one-shot HSE06 single point in VASP, after one in r²SCAN+rVV10 (48 atoms): 800 s on 16 vCPUs (AMD EPYC).", "a film's HSE06 single point in VASP, after one in r²SCAN+rVV10 (48 atoms): 5,110 s on 32 vCPUs (AMD EPYC).", "a crystal's single points in VASP, in r²SCAN+rVV10, r²SCAN, PBEsol and the LDA, with Bader's charges by critic2, 2 runs (12 atoms): 224 to 233 s each on 8 vCPUs (AMD EPYC, Intel Xeon).", "a crystal's one-shot HSE06 single point in VASP, after one in r²SCAN+rVV10, 3 runs (12 atoms): 176 to 299 s each on 8 vCPUs (AMD EPYC).", "a crystal's HSE06 single point in VASP, after one in r²SCAN+rVV10, 3 runs (12 atoms): 1,148 to 1,175 s each on 32 vCPUs (AMD EPYC, Intel Xeon).", "a crystal's single points in VASP, in r²SCAN+rVV10, r²SCAN, PBEsol and the LDA, with Bader's charges by critic2 (12 atoms): 179 s on 16 vCPUs (AMD EPYC)."]}